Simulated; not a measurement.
{"formula": "BaGdAgPo3", "space_group": "Cmcm", "property": "magnetic ground state among collinear orders", "method": {"name": "r²SCAN+rVV10", "program": "dft", "known_error": "On compounds whose moments are Gd's in our tests, it told rightly whether a magnet has a net moment or is an antiferromagnet in 74 of 88, and gave a net moment to 14 of the 68 antiferromagnets."}, "notes": ["The moments are spins alone, and a site's is that within a sphere whose radius is about 0.4 of its atom's shortest bond.", "The values with spin–orbit coupling rest on a further run, with no atom moved and the spins started along c. All the others leave it out.", "Nearly all the compounds of Po from which the hull is built are copies of like elements' compounds, so a missing competing phase is likelier than usual.", "The ground state's band edges weren't searched for again with spin–orbit coupling, so its gap with that may be too wide. The ground state's two gaps alone don't show whether spin–orbit coupling has inverted the bands.", "Without spin–orbit coupling, the gap in r²SCAN+rVV10 of a compound of Pb, Bi or Po can be far wider than the real one, as it is in PbTe and Bi₂Te₃.", "With spin–orbit coupling a gap in r²SCAN+rVV10 is usually too narrow, unless the bands are inverted, so it needn't be nearer the real one than the gap without."], "caution": "Some of these results are doubtful; see the notes after them.", "structure": {"cell": {"a": 4.612, "b": 15.275, "c": 11.734}, "sites": [["Ba", "4c", 0, 0.2416, 0.25], ["Gd", "4a", 0, 0, 0], ["Ag", "4c", 0, 0.533, 0.25], ["Po", "4c", 0, 0.9181, 0.25], ["Po", "8f", 0, 0.3579, 0.5505]], "relaxed_in": "r²SCAN+rVV10", "starting_structure": "a guess, made by putting other elements into another crystal's structure, with its cell estimated from like compounds, by learned potentials and a fit to DFT's volumes"}, "values": {"magnetic_order": "antiferromagnetic", "kind_of_order_is_decided_in_this_method": false, "net_moment_μB_per_formula_unit": 0.0, "site_moments_μB": {"Gd": [7.04, -7.04]}, "with_spin_orbit": {"sizes_of_spin_moments_μB": {"Gd": 7.01}}, "without_it_on_the_same_k_points": {"sizes_of_spin_moments_μB": {"Gd": 7.04}}, "list_of_orders": [{"order": "the ground state's order (spins opposed in all of the Gd–Gd pairs at 4.61 Å, none at 5.87 Å and half at 7.98 Å)", "energy_meV_per_magnetic_atom": -0.9}, {"order": "spins opposed in none of the Gd–Gd pairs at 4.61 Å, all at 5.87 Å and all at 7.98 Å", "energy_meV_per_magnetic_atom": -0.8}, {"order": "spins opposed in all of the Gd–Gd pairs at 4.61 Å, half at 5.87 Å and half at 7.98 Å", "energy_meV_per_magnetic_atom": -0.8}, {"order": "spins opposed in none of the Gd–Gd pairs at 4.61 Å, half at 5.87 Å and all at 7.98 Å", "energy_meV_per_magnetic_atom": -0.7}, {"order": "parallel spins", "energy_meV_per_magnetic_atom": 0}]}, "ground_state": {"method": "r²SCAN+rVV10", "program": "dft", "energy_above_hull_meV_per_atom": 0}, "notes_on_the_results": {"notes": ["By their coarse meshes of k-points, the list's energies can be several meV off.", "The lowest orders that were compared lie within 1 meV per magnetic atom of each other, so in this method the crystal would order only below about 10 K, if at all, unless other pairs of spins couple more strongly.", "The magnetic order is undecided, since the lowest states are too close to rank with confidence. One of them has a net moment of 7.0 μB per formula unit, and the values are for another. Spins are opposed in all of the Gd–Gd pairs at 4.61 Å and in none at 5.87 Å. The spins form alternating (110) layers, 4.4 Å apart.", "This is the lowest state found from nine collinear starts. The list's distances and energies, per Gd, are from rougher runs with fewer k-points, on the structure relaxed from parallel spins. With the full k-points, and relaxed only where that promised a gain, this state lies 0.5 meV per Gd below parallel spins. Relaxing this order promised next to no gain, so its structure is the one to which the parallel start relaxed. The gap depends on the order: in r²SCAN+rVV10 and on the same k-points, another state, with a net moment of 7.0 μB per formula unit, has a gap that is 0.28 eV narrower. The list leaves out further states, from −0.7 up."]}}